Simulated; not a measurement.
{"formula": "Ac2FeInO6", "space_group": "C2/m", "property": "magnetic ground state among collinear orders", "method": {"name": "r²SCAN+U (U = 2.5 eV on Fe)", "program": "dft", "known_error": "On oxides and halides with a U in our tests, it told rightly whether a magnet has a net moment or is an antiferromagnet in 158 of 184, missed measured ordered moments by 0.3 μB on average, and gave an order to 10 of 11 that really have none."}, "notes": ["The moments are spins alone, and a site's is that within a sphere whose radius is about 0.4 of its atom's shortest bond.", "A label such as O1 counts that element's sites, in the structure's order.", "The values with spin–orbit coupling rest on a further run, with no atom moved and the spins started along c. All the others leave it out.", "In our tests on oxides, the gap in r²SCAN with a U missed measured ones by 0.5 eV on average, and was about as often too wide as too narrow."], "caution": "Some of these results are doubtful; see the notes after them.", "structure": {"cell": {"a": 9.998, "b": 5.756, "c": 5.834, "beta": 125.22}, "sites": [["Fe", "2a", 0, 0, 0], ["In", "2d", 0, 0.5, 0.5], ["Ac", "4i", 0.2511, 0, 0.7601], ["O", "4i", 0.2422, 0, 0.3251], ["O", "8j", 0.0469, 0.2439, 0.8055]], "relaxed_in": "r²SCAN+U (U = 2.5 eV on Fe)", "starting_structure": "a calculated one from the Alexandria database"}, "values": {"magnetic_order": "antiferromagnetic", "kind_of_order_is_decided_in_this_method": true, "net_moment_μB_per_formula_unit": 0.0, "site_moments_μB": {"Fe": [4.0, -4.0], "O1": [0.09, -0.09], "O2": [0.09, -0.09]}, "with_spin_orbit": {"sizes_of_spin_moments_μB": {"Fe": 4.0}}, "without_it_on_the_same_k_points": {"sizes_of_spin_moments_μB": {"Fe": 4.0}}, "list_of_orders": [{"order": "the ground state's order (spins opposed in 2/3 of the Fe–Fe pairs at 5.76 Å, half at 5.80 Å and all at 5.83 Å)", "energy_meV_per_magnetic_atom": -22}, {"order": "spins opposed in 2/3 of the Fe–Fe pairs at 5.76 Å, all at 5.80 Å and none at 5.83 Å", "energy_meV_per_magnetic_atom": -21}, {"order": "spins opposed in 2/3 of the Fe–Fe pairs at 5.76 Å, half at 5.80 Å and none at 5.83 Å", "energy_meV_per_magnetic_atom": -17.5}, {"order": "spins opposed in 2/3 of the Fe–Fe pairs at 5.76 Å, none at 5.80 Å and all at 5.83 Å", "energy_meV_per_magnetic_atom": -14.6}, {"order": "parallel spins", "energy_meV_per_magnetic_atom": 0}]}, "ground_state": {"method": "r²SCAN+U", "program": "dft", "energy_above_hull_meV_per_atom": 31}, "notes_on_the_results": {"notes": ["By their coarse meshes of k-points, the list's energies can be several meV off.", "Spins are opposed in 2/3 of the Fe–Fe pairs at 5.76 Å and in half at 5.80 Å. The spins form alternating (1 1 −1) layers, 4.1 Å apart.", "This is the lowest state found from seven collinear starts. The list's distances and energies, per Fe, are from rougher runs with fewer k-points, on the structure relaxed from parallel spins. With the full k-points, and relaxed only where that promised a gain, this state lies 22 meV per Fe below parallel spins. Relaxing this order promised next to no gain, so its structure is the one to which the parallel start relaxed. The list leaves out further states, from −13.0 up."]}}